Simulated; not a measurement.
{"formula": "ZnMnSnF6", "space_group": "P-31c", "property": "magnetic ordering temperature, exchange couplings and magnons", "method": {"name": "r²SCAN+U (U = 1.7 eV on Mn) fit to collinear orders' energies, with a classical Monte Carlo", "program": "The DFT code and UppASD 6.0.2", "known_error": "On oxides and fluorides with a U it was mostly too low, and came within a quarter of the measured ordering temperature for 7 of 9 in our first test but only 1 of 11 in a second, where it gave 0.1 to 2 times the measured one, and it was far too high for a ferromagnetic iodide."}, "notes": ["These values belong to the calculated collinear order, which may well not be the real one, and another order would have others.", "The couplings are from the energies of collinear orders, with the relaxed crystal held. 10 runs were made, in cells of up to 36 atoms. The k-meshes have 20 to 48 points.", "The model leaves out anisotropy, which can hold a collinear order against a small gain.", "The Curie–Weiss temperature is much rougher than an ordering temperature, and can have the wrong sign where couplings compete.", "A coupling's neighbours are the number of such pairs that an atom of its first site has, on average.", "With the same couplings, quantum spins S would have mean-field and Curie–Weiss temperatures (S + 1)/S times as large as these classical ones.", "With a U the couplings and magnons may still be too strong. Classical spins order too low, which can hide that in the temperature.", "The values leave out spin–orbit coupling.", "The remaining notes are on the crystal's structure and ground state.", "In our tests on five chlorides and bromides, the gap in r²SCAN with a U was up to 1.5 eV too narrow. We have tested no fluoride, whose gap may be several eV too narrow.", "r²SCAN+U can choose the wrong magnetic order, or give one to a crystal that really has none."], "caution": "Some of these results are doubtful; see the notes after them.", "structure": {"cell": {"a": 5.462, "c": 10.104}, "sites": [["Zn", "2c", "1/3", "2/3", 0.25], ["Mn", "2d", "2/3", "1/3", 0.25], ["Sn", "2b", 0, 0, 0], ["F", "12i", 0.0118, 0.3645, 0.1401]], "relaxed_in": "r²SCAN+U (U = 1.7 eV on Mn)", "starting_structure": "a calculated one from the Alexandria database"}, "values": {"curie_temperature_K": null, "mean_field_temperature_K": null, "curie_weiss_temperature_K": 0.35, "model_keeps_the_order": false, "magnon_bandwidth_meV": null, "mean_spins_with_what_they_induce_μB": {"Mn": 5.0}, "chief_couplings": [{"pair": "Mn–Mn", "distance_Å": 5.46, "neighbours": 6, "J_meV": 0.02}, {"pair": "Mn–Mn", "distance_Å": 5.96, "neighbours": 6, "J_meV": 0.02}, {"pair": "Mn–Mn", "distance_Å": 8.08, "neighbours": 6, "J_meV": -0.02}]}, "ground_state": {"method": "r²SCAN+U", "program": "dft", "energy_above_hull_meV_per_atom": 58, "magnetic_order": "ferromagnetic", "kind_of_order_is_decided_in_this_method": false}, "notes_on_the_results": {"notes": ["They are fitted to E = −Σ J e·e over pairs of unit vectors, so a positive J favours parallel spins. There are 3 couplings, out to 8.1 Å, which take in those of longer bonds. The fit misses the energies by 0.00 meV per spin, where those energies span 0.19 meV per spin.", "All of one atom's couplings add up to: Mn +0.09 meV.", "Cooled in UppASD, the model ends in another collinear order, 0.03 meV per spin below this order. That gain is 41.8% of the cooled state's energy. In that state the Mn–Mn pairs at 5.46 Å that are parallel in this order have a mean cosine of −0.33, and the Mn–Mn pairs at 8.08 Å that are parallel in this order have a mean cosine of −1.00.", "In a classical Monte Carlo (UppASD) the cooled state orders at 0.37 K, against 0.61 K in mean field. Since that state isn't the collinear order that was calculated, neither of its temperatures is given as a value. The order's stiffness depends on distant couplings, which stand in for all longer ones, so the Monte Carlo's figure is rough.", "The remaining notes are on the crystal's structure and ground state.", "The magnetic order is undecided, since the lowest states are too close to rank with confidence.", "The gap depends on the order: in r²SCAN+U and on the same k-points, another state, with opposed spins and no net moment, has a gap that is 0.27 eV wider."]}, "run_times": {"this_property": ["r²SCAN+U single point, 2 runs (18 atoms, 48 k-points, spin-polarised): 13 to 18 s each on 4 vCPUs (AMD EPYC).", "r²SCAN+U single point, 8 runs (36 atoms, spin-polarised): from 11 s to 22 s (both of those: 20 k-points) on 16 vCPUs (AMD EPYC), summing to 2.2 min.", "UppASD, classical Heisenberg Monte Carlo temperature scan with the model's ground state (2 spins and 18 couplings per cell, supercells of some thousands of spins): 28 s on 16 vCPUs (AMD EPYC).", "Together these used 45 vCPU-minutes."]}}